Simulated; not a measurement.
{"material": "amorphous AlNbO₄ on 4H-SiC", "family": "amorphous insulators on GaN and silicon carbide", "design": {"channel": "4H-SiC", "host": "Nb", "guest": "Al", "share": 0.5, "nitrogen": 0}, "what": "one periodic stack of amorphous AlNbO₄ and 4H-SiC(0001), with two interfaces", "formula": "Al17Nb17C120H24O80Si120", "method": "Quenched from the melt with the learned potential PET-MAD, and partly relaxed in r²SCAN with the channel's inner planes held. The barriers use this stack's line-up, HSE06 edges for the channel, and dielectric-dependent PBE0 edges for the vibrating glass. The channel is two mirrored halves, whose backs are capped with hydrogen and face each other across a gap.", "check_against_measurements": {"summary": "Barriers for holes were compared with 18 photoemission values from three groups, mostly of simple oxides on GaN. A change of insulator within one group's values was 0.63 eV off, against 1.03 eV for predicting no change, but among the metal oxides alone it was hardly better than predicting no change. Barriers for electrons failed the same check (1.6 eV off, no better than no change), and oxynitrides, the interface's own dipole and the other properties are unchecked.", "properties": {"barrier for holes": {"bar": "missed, with an error in a change of 0.63 eV, where 0.5 was allowed and predicting no change gives 1.03", "least_change_taken_as_resolved": "0.65 eV"}}, "failed": {"barrier for electrons": "an error in a change of 1.63 eV, against a bar of 0.50 and 1.60 for predicting no change"}}, "known_limit": "Against 12 measured cases on GaN and SiC, ten of this method's conduction edges were within about 0.8 eV, as often high as low. MgO's was about 3 eV too low, and that of an oxide of Al and Ti 1.5 eV too high. So a change in the barrier for electrons between insulators was no better than predicting none.", "caveats": ["By our own rule, a cell is partly crystallised if its cations' strongest Bragg peak is over half a perfect crystal's. Glassy ones have 0.15 to 0.4 of it, and some lie between.", "The hybrid's gaps of these glasses can miss those of real films by about 2 eV either way. Silica's is 9.9 eV against a measured 8.9 (Afanas'ev and Stesmans, 2000), and MgO's barriers on GaN are 2.3 eV for holes and 0.1 for electrons, against a measured 1.2 and 2.8 (Supardan and colleagues, 2019)."], "against_photoemission": "This very pair wasn't compared. In the check's Al₂O₃ on 4H-SiC, the insulator's conduction edge over the channel's valence edge is 0.82 eV below one group's measured value, and the barrier for holes is 0.71 eV above one group's measured value. In the check's Al₂Hf₂O₇ on 4H-SiC, the insulator's conduction edge over the channel's valence edge is 0.24 eV below one group's measured value, and the barrier for holes is 1.01 eV above one group's measured value. This design may miss by another amount.", "quench_ps": 14.1, "partly_crystallised": false, "strongest_bragg_peak_of_the_cations": 0.286, "barriers_ev": {"electrons": -0.203, "holes": 2.933}, "r2scan_gap_at_one_k_point_ev": 1.596, "largest_force_left_ev_angstrom": 0.154, "structure_from_learned_potential": {"lattice_angstrom": [[9.228, 5.328, 0.0], [-9.228, 5.328, 0.0], [0.0, 0.0, 45.867]], "sites_fractional": [["Si", 0.0042, 0.506, 0.5983], ["Si", 0.1708, 0.838, 0.5977], ["Si", 0.9997, 0.0038, 0.5983], ["Si", 0.1645, 0.3385, 0.5996], ["Si", 0.3388, 0.672, 0.5988], ["Si", 0.3334, 0.1684, 0.597], ["Si", 0.5027, 0.507, 0.5972], ["Si", 0.6726, 0.8393, 0.5977], ["Si", 0.5021, 0.0063, 0.5979], ["Si", 0.6695, 0.3388, 0.5977], ["Si", 0.8379, 0.671, 0.5968], ["Si", 0.8346, 0.1678, 0.5961], ["C", 0.1712, 0.671, 0.5845], ["C", 0.3355, 0.003, 0.5833], ["C", 0.1676, 0.1717, 0.5849], ["C", 0.3345, 0.5032, 0.5847], ["C", 0.5041, 0.8392, 0.5846], ["C", 0.5016, 0.3382, 0.5845], ["C", 0.6694, 0.6715, 0.5833], ["C", 0.8347, 0.0024, 0.5828], ["C", 0.6681, 0.1715, 0.584], ["C", 0.8366, 0.5027, 0.5836], ["C", 0.0043, 0.8382, 0.5842], ["C", 1.0, 0.3372, 0.5839], ["Si", 0.1675, 0.6673, 0.5431], ["Si", 0.3334, 0.0, 0.5425], ["Si", 0.1665, 0.1677, 0.5433], ["Si", 0.3332, 0.5003, 0.5432], ["Si", 0.5006, 0.8343, 0.5431], ["Si", 0.5002, 0.3344, 0.5428], ["Si", 0.667, 0.6676, 0.5425], ["Si", 0.8333, 0.9999, 0.5423], ["Si", 0.6668, 0.1675, 0.5427], ["Si", 0.834, 0.5, 0.5427], ["Si", 0.0009, 0.8343, 0.5429], ["Si", 0.0001, 0.3342, 0.5429], ["C", 0.1667, 0.5, 0.529], ["C", 0.3333, 0.8333, 0.529], ["C", 0.1667, 1.0, 0.529], ["C", 0.3333, 0.3333, 0.529], ["C", 0.5, 0.6667, 0.529], ["C", 0.5, 0.1667, 0.529], ["C", 0.6667, 0.5, 0.529], ["C", 0.8333, 0.8333, 0.529], ["C", 0.6667, 1.0, 0.529], ["C", 0.8333, 0.3333, 0.529], ["C", 0.0, 0.6667, 0.529], ["C", 0.0, 0.1667, 0.529], ["Si", 0.1667, 0.5, 0.4877], ["Si", 0.3333, 0.8333, 0.4877], ["Si", 0.1667, 1.0, 0.4877], ["Si", 0.3333, 0.3333, 0.4877], ["Si", 0.5, 0.6667, 0.4877], ["Si", 0.5, 0.1667, 0.4877], ["Si", 0.6667, 0.5, 0.4877], ["Si", 0.8333, 0.8333, 0.4877], ["Si", 0.6667, 1.0, 0.4877], ["Si", 0.8333, 0.3333, 0.4877], ["Si", 0.0, 0.6667, 0.4877], ["Si", 0.0, 0.1667, 0.4877], ["C", 0.1667, 0.6667, 0.4739], ["C", 0.3333, 0.0, 0.4739], ["C", 0.1667, 0.1667, 0.4739], ["C", 0.3333, 0.5, 0.4739], ["C", 0.5, 0.8333, 0.4739], ["C", 0.5, 0.3333, 0.4739], ["C", 0.6667, 0.6667, 0.4739], ["C", 0.8333, 0.0, 0.4739], ["C", 0.6667, 0.1667, 0.4739], ["C", 0.8333, 0.5, 0.4739], ["C", 0.0, 0.8333, 0.4739], ["C", 0.0, 0.3333, 0.4739], ["Si", 0.1667, 0.6667, 0.4328], ["Si", 0.3333, 0.0, 0.4328], ["Si", 0.1667, 0.1667, 0.4328], ["Si", 0.3333, 0.5, 0.4328], ["Si", 0.5, 0.8333, 0.4328], ["Si", 0.5, 0.3333, 0.4328], ["Si", 0.6667, 0.6667, 0.4328], ["Si", 0.8333, 0.0, 0.4328], ["Si", 0.6667, 0.1667, 0.4328], ["Si", 0.8333, 0.5, 0.4328], ["Si", 0.0, 0.8333, 0.4328], ["Si", 0.0, 0.3333, 0.4328], ["C", 1.0, 0.5, 0.4192], ["C", 0.1667, 0.8333, 0.4192], ["C", 0.0, 0.0, 0.4192], ["C", 0.1667, 0.3333, 0.4192], ["C", 0.3333, 0.6667, 0.4192], ["C", 0.3333, 0.1667, 0.4192], ["C", 0.5, 0.5, 0.4192], ["C", 0.6667, 0.8333, 0.4192], ["C", 0.5, 1.0, 0.4192], ["C", 0.6667, 0.3333, 0.4192], ["C", 0.8333, 0.6667, 0.4192], ["C", 0.8333, 0.1667, 0.4192], ["Si", 1.0, 0.5, 0.3779], ["Si", 0.1667, 0.8333, 0.3779], ["Si", 0.0, 0.0, 0.3779], ["Si", 0.1667, 0.3333, 0.3779], ["Si", 0.3333, 0.6667, 0.3779], ["Si", 0.3333, 0.1667, 0.3779], ["Si", 0.5, 0.5, 0.3779], ["Si", 0.6667, 0.8333, 0.3779], ["Si", 0.5, 1.0, 0.3779], ["Si", 0.6667, 0.3333, 0.3779], ["Si", 0.8333, 0.6667, 0.3779], ["Si", 0.8333, 0.1667, 0.3779], ["C", 0.1667, 0.6667, 0.3641], ["C", 0.3333, 0.0, 0.3641], ["C", 0.1667, 0.1667, 0.3641], ["C", 0.3333, 0.5, 0.3641], ["C", 0.5, 0.8333, 0.3641], ["C", 0.5, 0.3333, 0.3641], ["C", 0.6667, 0.6667, 0.3641], ["C", 0.8333, 0.0, 0.3641], ["C", 0.6667, 0.1667, 0.3641], ["C", 0.8333, 0.5, 0.3641], ["C", 0.0, 0.8333, 0.3641], ["C", 0.0, 0.3333, 0.3641], ["H", 0.1667, 0.6667, 0.3408], ["H", 0.3333, 0.0, 0.3408], ["H", 0.1667, 0.1667, 0.3408], ["H", 0.3333, 0.5, 0.3408], ["H", 0.5, 0.8333, 0.3408], ["H", 0.5, 0.3333, 0.3408], ["H", 0.6667, 0.6667, 0.3408], ["H", 0.8333, 0.0, 0.3408], ["H", 0.6667, 0.1667, 0.3408], ["H", 0.8333, 0.5, 0.3408], ["H", 0.0, 0.8333, 0.3408], ["H", 0.0, 0.3333, 0.3408], ["Si", 0.9981, 0.504, 0.0002], ["Si", 0.163, 0.8335, 0.0022], ["Si", 0.9999, 0.0018, 0.9976], ["Si", 0.1625, 0.3362, 0.0015], ["Si", 0.3317, 0.6653, 0.0003], ["Si", 0.3261, 0.1619, 0.9984], ["Si", 0.499, 0.5009, 0.0012], ["Si", 0.6671, 0.8389, 0.9979], ["Si", 0.4944, 1.0, 0.9999], ["Si", 0.6636, 0.3355, 0.9994], ["Si", 0.8307, 0.6703, 0.0014], ["Si", 0.8291, 0.1758, 0.998], ["C", 0.1659, 0.6665, 0.014], ["C", 0.33, 0.0001, 0.0144], ["C", 0.1634, 0.1681, 0.0132], ["C", 0.3328, 0.5009, 0.0142], ["C", 0.4993, 0.8335, 0.0133], ["C", 0.4956, 0.3316, 0.0129], ["C", 0.6647, 0.6712, 0.0135], ["C", 0.8331, 0.0054, 0.011], ["C", 0.6613, 0.1681, 0.0134], ["C", 0.8309, 0.502, 0.014], ["C", 0.9965, 0.8358, 0.0147], ["C", 0.9961, 0.337, 0.0141], ["Si", 0.1666, 0.6664, 0.0551], ["Si", 0.3331, 0.0005, 0.055], ["Si", 0.1659, 0.1663, 0.0544], ["Si", 0.3334, 0.5002, 0.0551], ["Si", 0.5003, 0.8334, 0.0545], ["Si", 0.4989, 0.3322, 0.0544], ["Si", 0.6665, 0.6682, 0.0548], ["Si", 0.8334, 0.0011, 0.0536], ["Si", 0.6658, 0.167, 0.0544], ["Si", 0.8331, 0.5, 0.0549], ["Si", 0.9993, 0.8342, 0.0551], ["Si", 0.9987, 0.3337, 0.0549], ["C", 0.1667, 0.5, 0.0685], ["C", 0.3333, 0.8333, 0.0685], ["C", 0.1667, 1.0, 0.0685], ["C", 0.3333, 0.3333, 0.0685], ["C", 0.5, 0.6667, 0.0685], ["C", 0.5, 0.1667, 0.0685], ["C", 0.6667, 0.5, 0.0685], ["C", 0.8333, 0.8333, 0.0685], ["C", 0.6667, 1.0, 0.0685], ["C", 0.8333, 0.3333, 0.0685], ["C", 0.0, 0.6667, 0.0685], ["C", 0.0, 0.1667, 0.0685], ["Si", 0.1667, 0.5, 0.1098], ["Si", 0.3333, 0.8333, 0.1098], ["Si", 0.1667, 1.0, 0.1098], ["Si", 0.3333, 0.3333, 0.1098], ["Si", 0.5, 0.6667, 0.1098], ["Si", 0.5, 0.1667, 0.1098], ["Si", 0.6667, 0.5, 0.1098], ["Si", 0.8333, 0.8333, 0.1098], ["Si", 0.6667, 1.0, 0.1098], ["Si", 0.8333, 0.3333, 0.1098], ["Si", 0.0, 0.6667, 0.1098], ["Si", 0.0, 0.1667, 0.1098], ["C", 0.1667, 0.6667, 0.1235], ["C", 0.3333, 0.0, 0.1235], ["C", 0.1667, 0.1667, 0.1235], ["C", 0.3333, 0.5, 0.1235], ["C", 0.5, 0.8333, 0.1235], ["C", 0.5, 0.3333, 0.1235], ["C", 0.6667, 0.6667, 0.1235], ["C", 0.8333, 0.0, 0.1235], ["C", 0.6667, 0.1667, 0.1235], ["C", 0.8333, 0.5, 0.1235], ["C", 0.0, 0.8333, 0.1235], ["C", 0.0, 0.3333, 0.1235], ["Si", 0.1667, 0.6667, 0.1647], ["Si", 0.3333, 0.0, 0.1647], ["Si", 0.1667, 0.1667, 0.1647], ["Si", 0.3333, 0.5, 0.1647], ["Si", 0.5, 0.8333, 0.1647], ["Si", 0.5, 0.3333, 0.1647], ["Si", 0.6667, 0.6667, 0.1647], ["Si", 0.8333, 0.0, 0.1647], ["Si", 0.6667, 0.1667, 0.1647], ["Si", 0.8333, 0.5, 0.1647], ["Si", 0.0, 0.8333, 0.1647], ["Si", 0.0, 0.3333, 0.1647], ["C", 1.0, 0.5, 0.1783], ["C", 0.1667, 0.8333, 0.1783], ["C", 0.0, 0.0, 0.1783], ["C", 0.1667, 0.3333, 0.1783], ["C", 0.3333, 0.6667, 0.1783], ["C", 0.3333, 0.1667, 0.1783], ["C", 0.5, 0.5, 0.1783], ["C", 0.6667, 0.8333, 0.1783], ["C", 0.5, 1.0, 0.1783], ["C", 0.6667, 0.3333, 0.1783], ["C", 0.8333, 0.6667, 0.1783], ["C", 0.8333, 0.1667, 0.1783], ["Si", 1.0, 0.5, 0.2196], ["Si", 0.1667, 0.8333, 0.2196], ["Si", 0.0, 0.0, 0.2196], ["Si", 0.1667, 0.3333, 0.2196], ["Si", 0.3333, 0.6667, 0.2196], ["Si", 0.3333, 0.1667, 0.2196], ["Si", 0.5, 0.5, 0.2196], ["Si", 0.6667, 0.8333, 0.2196], ["Si", 0.5, 1.0, 0.2196], ["Si", 0.6667, 0.3333, 0.2196], ["Si", 0.8333, 0.6667, 0.2196], ["Si", 0.8333, 0.1667, 0.2196], ["C", 0.1667, 0.6667, 0.2333], ["C", 0.3333, 0.0, 0.2333], ["C", 0.1667, 0.1667, 0.2333], ["C", 0.3333, 0.5, 0.2333], ["C", 0.5, 0.8333, 0.2333], ["C", 0.5, 0.3333, 0.2333], ["C", 0.6667, 0.6667, 0.2333], ["C", 0.8333, 0.0, 0.2333], ["C", 0.6667, 0.1667, 0.2333], ["C", 0.8333, 0.5, 0.2333], ["C", 0.0, 0.8333, 0.2333], ["C", 0.0, 0.3333, 0.2333], ["H", 0.1667, 0.6667, 0.2567], ["H", 0.3333, 0.0, 0.2567], ["H", 0.1667, 0.1667, 0.2567], ["H", 0.3333, 0.5, 0.2567], ["H", 0.5, 0.8333, 0.2567], ["H", 0.5, 0.3333, 0.2567], ["H", 0.6667, 0.6667, 0.2567], ["H", 0.8333, 0.0, 0.2567], ["H", 0.6667, 0.1667, 0.2567], ["H", 0.8333, 0.5, 0.2567], ["H", 0.0, 0.8333, 0.2567], ["H", 0.0, 0.3333, 0.2567], ["O", 0.9711, 0.3629, 0.9176], ["Nb", 0.6444, 0.5152, 0.9357], ["O", 0.8116, 0.0788, 0.9053], ["O", 0.5065, 0.0269, 0.6339], ["Nb", 0.7642, 0.8965, 0.9126], ["O", 0.6751, 0.3545, 0.9635], ["O", 0.518, 0.5076, 0.9654], ["Al", 0.1588, 0.9854, 0.9444], ["O", 0.6745, 0.8373, 0.6344], ["O", 0.1421, 0.2331, 0.7344], ["O", 0.4801, 0.9022, 0.8536], ["O", 0.1403, 0.5296, 0.6825], ["Al", 0.656, 0.9447, 0.8451], ["O", 0.9969, 0.5199, 0.9635], ["Nb", 0.3754, 0.7563, 0.8812], ["O", 0.329, 0.7492, 0.7947], ["O", 0.9379, 0.5505, 0.811], ["Al", 0.2326, 0.3885, 0.7567], ["O", 0.2844, 0.8532, 0.6827], ["O", 0.7136, 0.0248, 0.6785], ["O", 0.2258, 0.6315, 0.9097], ["O", 0.0097, 0.9922, 0.9623], ["Nb", 0.8108, 0.5658, 0.8396], ["Nb", 0.1076, 0.8918, 0.8809], ["O", 0.5157, 0.3455, 0.7545], ["O", 0.6494, 0.5001, 0.8707], ["O", 0.9244, 0.9045, 0.9017], ["Al", 0.6062, 0.6437, 0.8688], ["O", 0.2396, 0.1033, 0.6856], ["O", 0.3789, 0.9614, 0.7548], ["O", 0.6902, 0.5757, 0.6826], ["Al", 0.8109, 0.3349, 0.9405], ["O", 0.2196, 0.0754, 0.9072], ["O", 0.9861, 0.6944, 0.6886], ["O", 0.0987, 0.7319, 0.7708], ["O", 0.5637, 0.0882, 0.8003], ["Nb", 0.186, 0.9238, 0.7605], ["O", 0.0982, 0.9925, 0.849], ["O", 0.8223, 0.5245, 0.9235], ["O", 0.9044, 0.9185, 0.687], ["O", 0.0597, 0.1866, 0.8153], ["Al", 0.7225, 0.7772, 0.8005], ["O", 0.7859, 0.3822, 0.8569], ["O", 0.5187, 0.1484, 0.6825], ["O", 0.5181, 0.7089, 0.6889], ["O", 0.0804, 0.9461, 0.7313], ["O", 0.6559, 0.8439, 0.9609], ["Al", 0.9808, 0.6697, 0.9457], ["Al", 0.8402, 0.7295, 0.6961], ["O", 0.3192, 0.3829, 0.7907], ["Al", 0.514, 0.6865, 0.6512], ["O", 0.8258, 0.1503, 0.6318], ["Al", 0.8526, 0.2422, 0.8857], ["Nb", 0.5167, 0.4354, 0.7854], ["O", 0.9794, 0.002, 0.6327], ["O", 0.1501, 0.351, 0.6342], ["O", 0.158, 0.3599, 0.9667], ["O", 0.4829, 0.9795, 0.9648], ["Nb", 0.1219, 0.6786, 0.6674], ["O", 0.2016, 0.0383, 0.7913], ["Al", 0.6808, 0.5135, 0.6487], ["Al", 0.8537, 0.0067, 0.6574], ["O", 0.2955, 0.3037, 0.8614], ["Nb", 0.0828, 0.0982, 0.7038], ["O", 0.6304, 0.3805, 0.8128], ["Al", 0.056, 0.0196, 0.8134], ["Al", 0.4847, 0.8316, 0.9501], ["O", 0.3357, 0.1522, 0.6323], ["Nb", 0.489, 0.9051, 0.7797], ["Nb", 0.3446, 0.0323, 0.6626], ["O", 0.6854, 0.6541, 0.8306], ["O", 0.8315, 0.6564, 0.6316], ["O", 0.6982, 0.8435, 0.8699], ["O", 0.6089, 0.6372, 0.7761], ["O", 0.2309, 0.8236, 0.872], ["O", 0.6673, 0.3484, 0.634], ["O", 0.0103, 0.1888, 0.6786], ["O", 0.3847, 0.5257, 0.7383], ["O", 0.3053, 0.1329, 0.9638], ["Nb", 0.1626, 0.3363, 0.8409], ["O", 0.8283, 0.6686, 0.9652], ["O", 0.1431, 0.8243, 0.9671], ["Nb", 0.6263, 0.2137, 0.8327], ["O", 0.4263, 0.6208, 0.8677], ["O", 0.3382, 0.665, 0.9639], ["O", 0.5037, 0.3468, 0.9128], ["O", 0.7446, 0.1352, 0.8504], ["O", 0.9052, 0.8777, 0.7985], ["Nb", 0.5582, 0.6908, 0.7273], ["O", 0.1163, 0.4576, 0.7685], ["O", 0.1764, 0.519, 0.8279], ["O", 0.0216, 0.2972, 0.867], ["O", 0.6416, 0.6605, 0.9119], ["O", 0.5102, 0.8422, 0.9123], ["O", 0.746, 0.729, 0.7284], ["O", 0.524, 0.5296, 0.634], ["O", 0.567, 0.8532, 0.7486], ["O", 0.9415, 0.7072, 0.8624], ["O", 0.6418, 0.8854, 0.8084], ["Al", 0.6314, 0.3372, 0.8865], ["O", 0.3607, 0.6788, 0.6343], ["Nb", 0.1201, 0.5864, 0.795], ["Nb", 0.6906, 0.1681, 0.6635], ["Nb", 0.1621, 0.4585, 0.9317], ["O", 0.8251, 0.2075, 0.9639], ["O", 0.8578, 0.3255, 0.6749], ["O", 0.0209, 0.519, 0.6341], ["O", 0.1856, 0.8431, 0.6338], ["Al", 0.3156, 0.2641, 0.8986], ["O", 0.2557, 0.3781, 0.9138], ["Al", 0.0379, 0.3632, 0.6616], ["O", 0.069, 0.8098, 0.9204], ["O", 0.7116, 0.2555, 0.9067], ["O", 0.5037, 0.1923, 0.8617]]}, "structure_after_r2scan": {"lattice_angstrom": [[9.228, 5.328, 0.0], [-9.228, 5.328, 0.0], [0.0, 0.0, 45.867]], "sites_fractional": [["Si", 0.0038, 0.5058, 0.5974], ["Si", 0.1708, 0.8353, 0.5975], ["Si", 0.9984, 0.9997, 0.5982], ["Si", 0.1623, 0.3339, 0.5997], ["Si", 0.3365, 0.6689, 0.5982], ["Si", 0.3328, 0.1644, 0.5974], ["Si", 0.501, 0.503, 0.597], ["Si", 0.6712, 0.8356, 0.5974], ["Si", 0.5024, 0.003, 0.5971], ["Si", 0.669, 0.336, 0.5979], ["Si", 0.8346, 0.6671, 0.5976], ["Si", 0.8336, 0.1645, 0.596], ["C", 0.1713, 0.6695, 0.5838], ["C", 0.3355, 0.0006, 0.5832], ["C", 0.1668, 0.1683, 0.5852], ["C", 0.3325, 0.4997, 0.5849], ["C", 0.503, 0.8358, 0.5844], ["C", 0.5006, 0.3349, 0.5848], ["C", 0.6679, 0.6682, 0.5834], ["C", 0.8341, 0.9996, 0.5828], ["C", 0.668, 0.1693, 0.584], ["C", 0.835, 0.5009, 0.5837], ["C", 0.0024, 0.8341, 0.5847], ["C", 0.9991, 0.3352, 0.5842], ["Si", 0.1677, 0.6672, 0.5427], ["Si", 0.3334, 0.9997, 0.5424], ["Si", 0.1665, 0.1671, 0.5434], ["Si", 0.3328, 0.4995, 0.5431], ["Si", 0.5005, 0.8337, 0.5429], ["Si", 0.5, 0.3337, 0.5429], ["Si", 0.6669, 0.6672, 0.5425], ["Si", 0.8332, 0.9994, 0.5423], ["Si", 0.6669, 0.1675, 0.5426], ["Si", 0.8336, 0.4998, 0.5427], ["Si", 0.0004, 0.8333, 0.5431], ["Si", 0.9998, 0.3337, 0.5429], ["C", 0.1667, 0.5, 0.529], ["C", 0.3333, 0.8333, 0.529], ["C", 0.1667, 1.0, 0.529], ["C", 0.3333, 0.3333, 0.529], ["C", 0.5, 0.6667, 0.529], ["C", 0.5, 0.1667, 0.529], ["C", 0.6667, 0.5, 0.529], ["C", 0.8333, 0.8333, 0.529], ["C", 0.6667, 1.0, 0.529], ["C", 0.8333, 0.3333, 0.529], ["C", 0.0, 0.6667, 0.529], ["C", 0.0, 0.1667, 0.529], ["Si", 0.1667, 0.5, 0.4877], ["Si", 0.3333, 0.8333, 0.4877], ["Si", 0.1667, 1.0, 0.4877], ["Si", 0.3333, 0.3333, 0.4877], ["Si", 0.5, 0.6667, 0.4877], ["Si", 0.5, 0.1667, 0.4877], ["Si", 0.6667, 0.5, 0.4877], ["Si", 0.8333, 0.8333, 0.4877], ["Si", 0.6667, 1.0, 0.4877], ["Si", 0.8333, 0.3333, 0.4877], ["Si", 0.0, 0.6667, 0.4877], ["Si", 0.0, 0.1667, 0.4877], ["C", 0.1667, 0.6667, 0.4739], ["C", 0.3333, 0.0, 0.4739], ["C", 0.1667, 0.1667, 0.4739], ["C", 0.3333, 0.5, 0.4739], ["C", 0.5, 0.8333, 0.4739], ["C", 0.5, 0.3333, 0.4739], ["C", 0.6667, 0.6667, 0.4739], ["C", 0.8333, 0.0, 0.4739], ["C", 0.6667, 0.1667, 0.4739], ["C", 0.8333, 0.5, 0.4739], ["C", 0.0, 0.8333, 0.4739], ["C", 0.0, 0.3333, 0.4739], ["Si", 0.1667, 0.6667, 0.4328], ["Si", 0.3333, 0.0, 0.4328], ["Si", 0.1667, 0.1667, 0.4328], ["Si", 0.3333, 0.5, 0.4328], ["Si", 0.5, 0.8333, 0.4328], ["Si", 0.5, 0.3333, 0.4328], ["Si", 0.6667, 0.6667, 0.4328], ["Si", 0.8333, 0.0, 0.4328], ["Si", 0.6667, 0.1667, 0.4328], ["Si", 0.8333, 0.5, 0.4328], ["Si", 0.0, 0.8333, 0.4328], ["Si", 0.0, 0.3333, 0.4328], ["C", 1.0, 0.5, 0.4192], ["C", 0.1667, 0.8333, 0.4192], ["C", 0.0, 0.0, 0.4192], ["C", 0.1667, 0.3333, 0.4192], ["C", 0.3333, 0.6667, 0.4192], ["C", 0.3333, 0.1667, 0.4192], ["C", 0.5, 0.5, 0.4192], ["C", 0.6667, 0.8333, 0.4192], ["C", 0.5, 1.0, 0.4192], ["C", 0.6667, 0.3333, 0.4192], ["C", 0.8333, 0.6667, 0.4192], ["C", 0.8333, 0.1667, 0.4192], ["Si", 1.0, 0.5, 0.3779], ["Si", 0.1667, 0.8333, 0.3779], ["Si", 0.0, 0.0, 0.3779], ["Si", 0.1667, 0.3333, 0.3779], ["Si", 0.3333, 0.6667, 0.3779], ["Si", 0.3333, 0.1667, 0.3779], ["Si", 0.5, 0.5, 0.3779], ["Si", 0.6667, 0.8333, 0.3779], ["Si", 0.5, 1.0, 0.3779], ["Si", 0.6667, 0.3333, 0.3779], ["Si", 0.8333, 0.6667, 0.3779], ["Si", 0.8333, 0.1667, 0.3779], ["C", 0.1667, 0.6667, 0.3641], ["C", 0.3333, 0.0, 0.3641], ["C", 0.1667, 0.1667, 0.3641], ["C", 0.3333, 0.5, 0.3641], ["C", 0.5, 0.8333, 0.3641], ["C", 0.5, 0.3333, 0.3641], ["C", 0.6667, 0.6667, 0.3641], ["C", 0.8333, 0.0, 0.3641], ["C", 0.6667, 0.1667, 0.3641], ["C", 0.8333, 0.5, 0.3641], ["C", 0.0, 0.8333, 0.3641], ["C", 0.0, 0.3333, 0.3641], ["H", 0.1667, 0.6667, 0.3408], ["H", 0.3333, 0.0, 0.3408], ["H", 0.1667, 0.1667, 0.3408], ["H", 0.3333, 0.5, 0.3408], ["H", 0.5, 0.8333, 0.3408], ["H", 0.5, 0.3333, 0.3408], ["H", 0.6667, 0.6667, 0.3408], ["H", 0.8333, 0.0, 0.3408], ["H", 0.6667, 0.1667, 0.3408], ["H", 0.8333, 0.5, 0.3408], ["H", 0.0, 0.8333, 0.3408], ["H", 0.0, 0.3333, 0.3408], ["Si", 0.9974, 0.4976, 0.0006], ["Si", 0.1611, 0.8305, 0.0003], ["Si", 0.9997, 0.0006, 0.9987], ["Si", 0.1642, 0.3342, 0.0018], ["Si", 0.3336, 0.664, 0.9994], ["Si", 0.3287, 0.1625, 0.9994], ["Si", 0.4993, 0.4967, 0.0011], ["Si", 0.6688, 0.8342, 0.9984], ["Si", 0.4964, 0.9961, 0.9992], ["Si", 0.6635, 0.3293, 0.0006], ["Si", 0.8304, 0.6642, 0.0006], ["Si", 0.8305, 0.1699, 0.9989], ["C", 0.1661, 0.6652, 0.0127], ["C", 0.33, 0.9964, 0.0133], ["C", 0.1646, 0.1666, 0.0136], ["C", 0.334, 0.4994, 0.0138], ["C", 0.5007, 0.8311, 0.0132], ["C", 0.4968, 0.3294, 0.0135], ["C", 0.6655, 0.6669, 0.013], ["C", 0.833, 0.0013, 0.0117], ["C", 0.6621, 0.1633, 0.0137], ["C", 0.831, 0.498, 0.0141], ["C", 0.996, 0.8319, 0.0139], ["C", 0.9974, 0.333, 0.0144], ["Si", 0.1668, 0.6665, 0.0546], ["Si", 0.3328, 0.9993, 0.0546], ["Si", 0.1661, 0.1663, 0.0547], ["Si", 0.3338, 0.5002, 0.055], ["Si", 0.5005, 0.8329, 0.0545], ["Si", 0.499, 0.3319, 0.0548], ["Si", 0.6666, 0.6673, 0.0547], ["Si", 0.8332, 0.0002, 0.054], ["Si", 0.6655, 0.1658, 0.0547], ["Si", 0.8331, 0.4995, 0.055], ["Si", 0.9991, 0.8332, 0.0548], ["Si", 0.999, 0.3331, 0.0551], ["C", 0.1667, 0.5, 0.0685], ["C", 0.3333, 0.8333, 0.0685], ["C", 0.1667, 1.0, 0.0685], ["C", 0.3333, 0.3333, 0.0685], ["C", 0.5, 0.6667, 0.0685], ["C", 0.5, 0.1667, 0.0685], ["C", 0.6667, 0.5, 0.0685], ["C", 0.8333, 0.8333, 0.0685], ["C", 0.6667, 1.0, 0.0685], ["C", 0.8333, 0.3333, 0.0685], ["C", 0.0, 0.6667, 0.0685], ["C", 0.0, 0.1667, 0.0685], ["Si", 0.1667, 0.5, 0.1098], ["Si", 0.3333, 0.8333, 0.1098], ["Si", 0.1667, 1.0, 0.1098], ["Si", 0.3333, 0.3333, 0.1098], ["Si", 0.5, 0.6667, 0.1098], ["Si", 0.5, 0.1667, 0.1098], ["Si", 0.6667, 0.5, 0.1098], ["Si", 0.8333, 0.8333, 0.1098], ["Si", 0.6667, 1.0, 0.1098], ["Si", 0.8333, 0.3333, 0.1098], ["Si", 0.0, 0.6667, 0.1098], ["Si", 0.0, 0.1667, 0.1098], ["C", 0.1667, 0.6667, 0.1235], ["C", 0.3333, 0.0, 0.1235], ["C", 0.1667, 0.1667, 0.1235], ["C", 0.3333, 0.5, 0.1235], ["C", 0.5, 0.8333, 0.1235], ["C", 0.5, 0.3333, 0.1235], ["C", 0.6667, 0.6667, 0.1235], ["C", 0.8333, 0.0, 0.1235], ["C", 0.6667, 0.1667, 0.1235], ["C", 0.8333, 0.5, 0.1235], ["C", 0.0, 0.8333, 0.1235], ["C", 0.0, 0.3333, 0.1235], ["Si", 0.1667, 0.6667, 0.1647], ["Si", 0.3333, 0.0, 0.1647], ["Si", 0.1667, 0.1667, 0.1647], ["Si", 0.3333, 0.5, 0.1647], ["Si", 0.5, 0.8333, 0.1647], ["Si", 0.5, 0.3333, 0.1647], ["Si", 0.6667, 0.6667, 0.1647], ["Si", 0.8333, 0.0, 0.1647], ["Si", 0.6667, 0.1667, 0.1647], ["Si", 0.8333, 0.5, 0.1647], ["Si", 0.0, 0.8333, 0.1647], ["Si", 0.0, 0.3333, 0.1647], ["C", 1.0, 0.5, 0.1783], ["C", 0.1667, 0.8333, 0.1783], ["C", 0.0, 0.0, 0.1783], ["C", 0.1667, 0.3333, 0.1783], ["C", 0.3333, 0.6667, 0.1783], ["C", 0.3333, 0.1667, 0.1783], ["C", 0.5, 0.5, 0.1783], ["C", 0.6667, 0.8333, 0.1783], ["C", 0.5, 1.0, 0.1783], ["C", 0.6667, 0.3333, 0.1783], ["C", 0.8333, 0.6667, 0.1783], ["C", 0.8333, 0.1667, 0.1783], ["Si", 1.0, 0.5, 0.2196], ["Si", 0.1667, 0.8333, 0.2196], ["Si", 0.0, 0.0, 0.2196], ["Si", 0.1667, 0.3333, 0.2196], ["Si", 0.3333, 0.6667, 0.2196], ["Si", 0.3333, 0.1667, 0.2196], ["Si", 0.5, 0.5, 0.2196], ["Si", 0.6667, 0.8333, 0.2196], ["Si", 0.5, 1.0, 0.2196], ["Si", 0.6667, 0.3333, 0.2196], ["Si", 0.8333, 0.6667, 0.2196], ["Si", 0.8333, 0.1667, 0.2196], ["C", 0.1667, 0.6667, 0.2333], ["C", 0.3333, 0.0, 0.2333], ["C", 0.1667, 0.1667, 0.2333], ["C", 0.3333, 0.5, 0.2333], ["C", 0.5, 0.8333, 0.2333], ["C", 0.5, 0.3333, 0.2333], ["C", 0.6667, 0.6667, 0.2333], ["C", 0.8333, 0.0, 0.2333], ["C", 0.6667, 0.1667, 0.2333], ["C", 0.8333, 0.5, 0.2333], ["C", 0.0, 0.8333, 0.2333], ["C", 0.0, 0.3333, 0.2333], ["H", 0.1667, 0.6667, 0.2567], ["H", 0.3333, 0.0, 0.2567], ["H", 0.1667, 0.1667, 0.2567], ["H", 0.3333, 0.5, 0.2567], ["H", 0.5, 0.8333, 0.2567], ["H", 0.5, 0.3333, 0.2567], ["H", 0.6667, 0.6667, 0.2567], ["H", 0.8333, 0.0, 0.2567], ["H", 0.6667, 0.1667, 0.2567], ["H", 0.8333, 0.5, 0.2567], ["H", 0.0, 0.8333, 0.2567], ["H", 0.0, 0.3333, 0.2567], ["O", 0.976, 0.3436, 0.9167], ["Nb", 0.6344, 0.477, 0.9364], ["O", 0.8368, 0.0481, 0.9059], ["O", 0.5093, 0.0178, 0.6335], ["Nb", 0.7787, 0.8645, 0.9152], ["O", 0.67, 0.3361, 0.9645], ["O", 0.5148, 0.4909, 0.965], ["Al", 0.1639, 0.9954, 0.9475], ["O", 0.6697, 0.829, 0.6342], ["O", 0.1475, 0.1917, 0.7359], ["O", 0.5163, 0.8837, 0.8511], ["O", 0.1499, 0.5111, 0.6817], ["Al", 0.6876, 0.9025, 0.8437], ["O", 0.9894, 0.5021, 0.9641], ["Nb", 0.4076, 0.7329, 0.8793], ["O", 0.3408, 0.7009, 0.7968], ["O", 0.9463, 0.4879, 0.8112], ["Al", 0.2538, 0.347, 0.7569], ["O", 0.2927, 0.8384, 0.681], ["O", 0.7173, 0.0093, 0.6789], ["O", 0.26, 0.5891, 0.9051], ["O", 0.0116, 0.9971, 0.9631], ["Nb", 0.8249, 0.5086, 0.8408], ["Nb", 0.1223, 0.837, 0.883], ["O", 0.5223, 0.2755, 0.7555], ["O", 0.662, 0.4569, 0.8713], ["O", 0.9356, 0.8514, 0.9103], ["Al", 0.6359, 0.6125, 0.8691], ["O", 0.2419, 0.0807, 0.6857], ["O", 0.3843, 0.9043, 0.7565], ["O", 0.6803, 0.5567, 0.685], ["Al", 0.8145, 0.3168, 0.9411], ["O", 0.2208, 0.0282, 0.9094], ["O", 0.9894, 0.6678, 0.6868], ["O", 0.1098, 0.6834, 0.7717], ["O", 0.5805, 0.0345, 0.8002], ["Nb", 0.1945, 0.8767, 0.7618], ["O", 0.0863, 0.9268, 0.8514], ["O", 0.8122, 0.4863, 0.924], ["O", 0.9047, 0.8903, 0.6872], ["O", 0.0623, 0.1261, 0.817], ["Al", 0.7436, 0.7207, 0.7991], ["O", 0.7898, 0.3237, 0.8596], ["O", 0.5256, 0.136, 0.6819], ["O", 0.5163, 0.684, 0.6881], ["O", 0.0975, 0.9094, 0.7317], ["O", 0.6626, 0.8341, 0.9611], ["Al", 0.9709, 0.6414, 0.9451], ["Al", 0.8502, 0.7047, 0.6962], ["O", 0.3315, 0.3294, 0.7903], ["Al", 0.5082, 0.6803, 0.6502], ["O", 0.8216, 0.1413, 0.6315], ["Al", 0.8592, 0.209, 0.8864], ["Nb", 0.5268, 0.3675, 0.7864], ["O", 0.9773, 0.9922, 0.6328], ["O", 0.1442, 0.3386, 0.6346], ["O", 0.1629, 0.3563, 0.9667], ["O", 0.4909, 0.9753, 0.964], ["Nb", 0.1311, 0.6592, 0.6654], ["O", 0.218, 0.9881, 0.7938], ["Al", 0.6708, 0.5027, 0.6493], ["Al", 0.8569, 0.9887, 0.659], ["O", 0.3024, 0.2551, 0.8617], ["Nb", 0.0854, 0.0596, 0.7055], ["O", 0.6351, 0.3144, 0.8153], ["Al", 0.0649, 0.9612, 0.815], ["Al", 0.4956, 0.8281, 0.9493], ["O", 0.3377, 0.1442, 0.6327], ["Nb", 0.5005, 0.8494, 0.78], ["Nb", 0.3517, 0.0173, 0.6611], ["O", 0.7206, 0.6181, 0.8322], ["O", 0.8185, 0.6493, 0.6326], ["O", 0.7313, 0.8135, 0.871], ["O", 0.633, 0.5668, 0.7777], ["O", 0.2659, 0.8019, 0.8706], ["O", 0.6675, 0.344, 0.6344], ["O", 0.0138, 0.16, 0.6808], ["O", 0.4067, 0.47, 0.7362], ["O", 0.3123, 0.1426, 0.9643], ["Nb", 0.1647, 0.281, 0.8414], ["O", 0.8255, 0.652, 0.9641], ["O", 0.1343, 0.8247, 0.9641], ["Nb", 0.6255, 0.1427, 0.8353], ["O", 0.4621, 0.603, 0.8647], ["O", 0.3469, 0.6668, 0.9634], ["O", 0.5022, 0.3076, 0.9127], ["O", 0.7678, 0.0925, 0.8503], ["O", 0.9269, 0.8259, 0.7952], ["Nb", 0.5707, 0.637, 0.7229], ["O", 0.1386, 0.4191, 0.7671], ["O", 0.1898, 0.4633, 0.8266], ["O", 0.032, 0.2579, 0.8682], ["O", 0.6473, 0.6267, 0.9114], ["O", 0.5294, 0.8251, 0.9116], ["O", 0.765, 0.702, 0.7299], ["O", 0.5181, 0.5227, 0.6342], ["O", 0.5624, 0.7804, 0.7491], ["O", 0.9653, 0.6476, 0.862], ["O", 0.662, 0.8292, 0.8078], ["Al", 0.6328, 0.2912, 0.8876], ["O", 0.3534, 0.6736, 0.6342], ["Nb", 0.1321, 0.5369, 0.7948], ["Nb", 0.6982, 0.1559, 0.6638], ["Nb", 0.1677, 0.4225, 0.9287], ["O", 0.8292, 0.1933, 0.9645], ["O", 0.8698, 0.3097, 0.6756], ["O", 0.0218, 0.532, 0.6328], ["O", 0.1911, 0.8401, 0.6335], ["Al", 0.3167, 0.2163, 0.8988], ["O", 0.2397, 0.3136, 0.9143], ["Al", 0.0473, 0.3332, 0.6659], ["O", 0.0781, 0.7155, 0.9148], ["O", 0.7137, 0.2141, 0.909], ["O", 0.5074, 0.1399, 0.8643]]}, "definitions": "The barrier for holes is the channel's valence edge less the insulator's, and that for electrons is the insulator's conduction edge less the channel's. By our own rule, the glass's valence edge passes over one filled level for every 20 anions, which in oxides usually puts it 0.2 to 0.7 eV under the highest, and with nitrogen can put it further. Its conduction edge passes over up to as many empty levels that are spread over fewer than ten atoms.", "run_times": ["r²SCAN and HSE06 on the channel's crystal (8 atoms): 8 s on 16 vCPUs (Intel Xeon).", "melt, quench and vibrations of the glass with PET-MAD, 6 runs (108 atoms): 1,263 to 2,820 s each on 4 vCPUs (AMD EPYC, Intel Xeon).", "r²SCAN relaxation of the glass in the DFT code, 6 runs (108 atoms): 169 to 514 s each on 16 vCPUs (AMD EPYC, Intel Xeon).", "levels of the glass in the DFT code, once with HSE06 and twice with dielectric-dependent PBE0, 6 runs (108 atoms): 266 to 486 s each on 16 vCPUs (AMD EPYC, Intel Xeon).", "melt and quench of the insulator on the channel with PET-MAD, 10 runs (282 atoms): 1,141 to 1,993 s each on 16 vCPUs (AMD EPYC).", "r²SCAN relaxation of the stack in the DFT code, 10 runs (378 atoms): 244 to 596 s each on 16 vCPUs (AMD EPYC, Intel Xeon)."]}